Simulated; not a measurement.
{"formula": "Ti8Mo2Mn", "space_group": "C2/m", "property": "electric field gradients and quadrupole couplings", "method": {"name": "r²SCAN", "program": "dft", "known_error": "In our tests on 74 crystals, none a known magnet or with a U, 83 quadrupole couplings lay typically 10% from the measured ones, but small ones can be far off, and in four salts with nearly degenerate d orbitals Fe's Mössbauer splittings were mostly 1.6 to 3 times too large."}, "notes": ["The gradients are for atoms at rest. Vzz is the tensor's principal value of largest size. A coupling is the size of eQVzz/h, for the isotope's tabulated quadrupole moment Q (Stone, IAEA, INDC(NDS)-0833, 2021). A site's number counts its element's sites in the structure's order.", "The gradients are those of the magnetic state, whose order, uneven filling of the orbitals or slight distortion can give a site a gradient or an asymmetry that the structure's symmetry forbids. Where it makes a site's atoms differ, the largest is given. An NQR line leaves out the hyperfine field of that order, which would split it.", "The remaining notes are on the crystal's structure and ground state.", "r²SCAN can give a metal moments that are too large, or that the real one lacks, and can choose the wrong order."], "caution": "Some of these results are doubtful; see the notes after them.", "structure": {"cell": {"a": 13.255, "b": 4.5, "c": 7.047, "beta": 120.11}, "sites": [["Ti", "4i", 0.1005, 0, 0.4585], ["Ti", "4i", 0.1821, 0, 0.9336], ["Ti", "4i", 0.3558, 0, 0.8004], ["Ti", "4i", 0.4461, 0, 0.2682], ["Mo", "4i", 0.2749, 0, 0.3611], ["Mn", "2a", 0, 0, 0]], "relaxed_in": "r²SCAN", "starting_structure": "a calculated one from the Alexandria database"}, "values": {"sites": {"Ti1": {"Vzz_1e21_V_per_m2": 0.9, "asymmetry": 0.11, "isotope": "49Ti", "quadrupole_coupling_size_MHz": 5.39, "highest_NQR_line_MHz": 1.15}, "Ti2": {"Vzz_1e21_V_per_m2": -1.68, "asymmetry": 0.63, "isotope": "49Ti", "quadrupole_coupling_size_MHz": 10.0, "highest_NQR_line_MHz": 2.06}, "Ti3": {"Vzz_1e21_V_per_m2": 1.56, "asymmetry": 0.04, "isotope": "49Ti", "quadrupole_coupling_size_MHz": 9.34, "highest_NQR_line_MHz": 2.0}, "Ti4": {"Vzz_1e21_V_per_m2": -2.03, "asymmetry": 0.83, "isotope": "49Ti", "quadrupole_coupling_size_MHz": 12.1, "highest_NQR_line_MHz": 2.41}, "Mo": {"Vzz_1e21_V_per_m2": 2.37, "asymmetry": 0.21, "isotope": "95Mo", "quadrupole_coupling_size_MHz": 1.26, "highest_NQR_line_MHz": 0.376}, "Mn": {"Vzz_1e21_V_per_m2": 0.46, "asymmetry": 0.64, "Vzz_axis": "at 18° to its shortest bond (to Ti)", "isotope": "55Mn", "quadrupole_coupling_size_MHz": 3.7, "highest_NQR_line_MHz": 1.04}}}, "ground_state": {"method": "r²SCAN", "program": "dft", "energy_above_hull_meV_per_atom": 26, "magnetic_order": "antiferromagnetic"}, "notes_on_the_results": {"notes": ["By Löwdin's projections, Mn's d orbitals hold 5.56 electrons, and dxy + dx²−y² − (dxz + dyz)/2 − dz² is −0.02, with z along the axis of Vzz. These counts move charge from anions to cations, so they compare only between sites with like neighbours, and to about 0.03 electron. A positive imbalance makes Vzz more positive, but uneven p orbitals, which aren't counted, often outweigh it.", "At Ti1, Ti2, Ti3, Ti4 and Mo, a coarser mesh of k-points may change the gradient by up to a quarter, or by 0.04 × 10²¹ V/m² where it is small.", "Where the asymmetry is near 1, Vzz's sign and axis say little.", "The remaining notes are on the crystal's structure and ground state.", "The crystal's relaxation moved far from the starting structure."]}, "run_times": {"this_property": ["r²SCAN single point with electric field gradients, 2 runs (22 atoms, spin-polarised): 61 s (288 k-points) and 2.1 min (540 k-points) on 16 vCPUs (AMD EPYC).", "r²SCAN single point (22 atoms, 288 k-points, spin-polarised): 65 s on 16 vCPUs (AMD EPYC).", "Together these used 67 vCPU-minutes."]}}